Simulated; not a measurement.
{"material": "amorphous SiO₂/largely crystalline HfO₂ with an oxide layer of 75% Rb and 25% Mg", "family": "dipole layers between amorphous silica and largely crystalline hafnia", "design": {"dopant": "Rb", "codopant": "Mg", "share": 25}, "added_cations_1e14_per_cm2": {"Mg": 1.81, "Rb": 5.44}, "method": "Learned potentials made this structure. NEP89 quenched the two films, and PET-MAD relaxed them, and then, with every mass set to 25 u, melted the middle of the stack at 5000 K, held it at 3200 K for 4.5 ps, cooled it to 1400 K in 9 ps and then to 100 K, and relaxed it. r²SCAN at 500 eV (PAW, Γ point, dipole correction) then relaxed it for up to 12 steps, towards 0.12 eV/Å. Atoms tagged 0 stayed where the potentials put them, and those tagged 2 moved as one body. The undoped stacks' and crystalline oxides' values were calculated beforehand in the DFT code, with the same PAW files. A threshold shift is the vacuum step of a blank, which is the same stack with a layer of HfO₂, less this stack's.", "check_against_measurements": "This method missed its check: for six elements, differences between mean shifts were 0.32 V off, where 0.25 was allowed and predicting no change gives 0.44. That supports a large change's direction, and not its size. The other quantities are unchecked. No measured shift was compared for Rb.", "limits": "There is no silicon channel, gate metal or fixed charge, and the layer was put at the interface by hand. The potentials have no explicit long-range electrostatics. PET-MAD's energies favour large dipoles more than r²SCAN's do, so it probably exaggerates differences between layers. The slab's free faces can set its gap. The melt's height is fixed by an assumed volume for each oxide, which the added thickness mostly repeats.", "note": "This is one small glass. Its step scatters from glass to glass by 0.6 to 1.2 V, depending on the layer, so only the mean of many is a prediction. A state's shares are as the DFT code divides it among the atoms, and another division would give other shares.", "zero_of_the_shifts": "The blank only adds HfO₂ to HfO₂, which should shift nothing, yet its vacuum step lies 0.26 ± 0.05 V from that of the stack with no layer, for an unknown cause. So the zero of these shifts is unsure by about that much, and those from the blank were mostly more negative than the measured ones.", "threshold_shift_of_all_cells_V": {"mean": -1.719, "standard_error": 0.12, "cells": 122, "mean_from_the_stack_with_no_layer": -1.463}, "r2SCAN": {"vacuum_step_hafnia_less_silica_eV": -0.692, "slab_gap_eV": 4.006, "highest_filled_state_shares": {"Si": 0.0, "O": 0.94, "Hf": 0.04, "Rb": 0.02, "Mg": 0.01}, "lowest_empty_state_shares": {"Si": 0.0, "O": 0.39, "Hf": 0.61, "Rb": 0.0, "Mg": 0.0}, "threshold_shift_V": -0.574, "largest_force_left_eV_per_angstrom": 0.437, "dopants": {"Mg": {"effective_coordination_number": 4.43, "oxygen_bond_angstrom": 1.997, "share_of_its_oxygens_on_Si": 0.11, "share_of_its_oxygens_on_Hf": 0.89}, "Rb": {"effective_coordination_number": 5.67, "oxygen_bond_angstrom": 2.892, "share_of_its_oxygens_on_Si": 0.52, "share_of_its_oxygens_on_Hf": 0.56}}, "Si_O_Si_bridges": 47, "oxygens_on_one_Si": 3, "O_O_bonds": 0}, "structure_from_the_learned_potentials": {"cell_angstrom": [10.5, 10.5, 29.0], "elements": "Si O Si O O O O O O Si O O Si O O O Si O O O Si O O O Si O O O O O Si O Si Si Si Si Si Si O O O O O Si Si O O O Si O O Si O Si Si O O Si O Si O O O O Si O O O O O Si O O O O Hf O O O O Hf O O Hf O Hf Hf O O O O O Hf O Hf O Hf O Hf Hf Hf O Hf O Hf O Hf O Hf O O Hf O O Hf O Hf O O O O O O Hf Hf Hf Hf O O O O Hf O O O O O O O O O Hf O O Rb Rb Mg Rb Rb Mg O O O Rb Rb O O", "tags": "1101011001111011100000001111101011110001110010010010100110011011100100011222211212221212111121121112121222112221121122111211122112222222111122121111111111111", "positions_angstrom": [[8.926, 3.707, 12.84], [8.777, 4.244, 14.334], [9.562, 9.841, 6.486], [0.457, 8.257, 11.774], [8.583, 8.67, 5.878], [9.558, 6.651, 13.096], [10.471, 3.704, 12.339], [3.155, 3.699, 8.041], [9.185, 4.072, 5.781], [3.776, 5.65, 11.413], [2.971, 0.906, 9.824], [5.037, 9.238, 12.591], [7.397, 7.38, 9.68], [2.905, 9.26, 7.773], [3.759, 9.02, 10.169], [6.118, 3.314, 10.075], [2.692, 9.86, 9.281], [1.441, 1.63, 7.476], [7.373, 2.01, 5.96], [2.531, 6.176, 7.491], [7.741, 3.559, 6.412], [5.068, 5.57, 7.77], [2.299, 7.861, 5.55], [6.284, 1.317, 8.232], [2.806, 1.244, 11.442], [1.254, 3.39, 9.782], [9.626, 0.02, 11.475], [5.248, 4.991, 11.748], [2.154, 2.609, 11.909], [8.574, 0.166, 7.502], [5.513, 0.277, 12.843], [7.752, 3.458, 8.067], [4.786, 8.398, 11.227], [7.076, 2.433, 9.124], [6.577, 4.667, 10.848], [8.337, 1.038, 11.558], [7.122, 0.737, 6.975], [2.515, 6.272, 5.873], [0.587, 4.054, 7.496], [1.779, 0.039, 12.036], [8.168, 1.736, 10.111], [3.572, 5.7, 9.835], [2.121, 0.061, 5.572], [1.067, 1.28, 5.907], [10.034, 6.884, 11.544], [4.037, 5.784, 5.396], [10.129, 0.573, 5.573], [1.116, 9.659, 9.691], [3.575, 5.255, 8.325], [0.416, 9.106, 6.997], [6.954, 5.812, 9.779], [7.108, 8.424, 6.576], [0.356, 5.648, 10.895], [5.492, 5.781, 6.21], [1.964, 9.177, 6.447], [6.94, 0.331, 12.004], [6.22, 8.136, 10.535], [1.657, 3.068, 8.213], [7.347, 8.009, 8.136], [1.194, 4.111, 11.295], [8.821, 7.44, 10.497], [6.373, 9.893, 6.417], [4.001, 7.158, 11.928], [2.487, 4.957, 12.028], [0.567, 9.762, 11.215], [0.985, 2.749, 5.198], [1.237, 5.369, 5.325], [8.598, 2.081, 12.78], [6.233, 7.219, 5.944], [6.572, 4.59, 5.884], [0.334, 4.105, 5.895], [4.306, 1.148, 12.129], [4.183, 8.954, 16.597], [2.323, 8.128, 21.981], [0.56, 3.195, 23.796], [4.072, 7.015, 22.268], [5.818, 5.608, 21.782], [9.574, 1.725, 18.066], [0.325, 7.64, 15.933], [7.576, 0.388, 23.733], [5.887, 0.422, 19.618], [4.068, 3.199, 23.795], [0.567, 0.386, 23.739], [4.066, 1.764, 22.27], [5.003, 4.187, 18.629], [0.572, 7.012, 22.275], [2.472, 4.99, 16.406], [7.564, 3.198, 23.792], [4.322, 9.54, 19.563], [0.632, 6.857, 20.051], [1.994, 9.004, 18.665], [9.381, 6.574, 18.09], [9.315, 4.348, 23.369], [7.54, 1.527, 20.15], [5.958, 5.624, 19.603], [2.311, 0.351, 21.784], [9.166, 0.44, 19.419], [5.646, 0.603, 14.386], [9.201, 5.456, 19.726], [2.314, 4.347, 23.37], [2.46, 0.187, 19.661], [5.816, 2.879, 21.974], [0.485, 7.812, 17.915], [4.065, 5.639, 23.736], [0.562, 1.761, 22.267], [4.079, 8.447, 23.796], [7.72, 8.068, 17.793], [3.487, 5.884, 15.117], [5.817, 4.349, 23.364], [7.572, 8.448, 23.794], [5.823, 8.131, 21.973], [3.917, 8.052, 18.258], [8.106, 6.803, 15.941], [9.315, 5.608, 21.789], [2.078, 5.458, 19.716], [0.326, 4.258, 19.785], [9.325, 9.6, 23.365], [9.326, 8.129, 21.981], [2.338, 3.96, 18.402], [5.443, 1.197, 17.75], [9.634, 9.233, 18.271], [0.577, 8.444, 23.802], [5.855, 7.121, 18.166], [3.934, 2.618, 18.029], [9.67, 6.086, 15.074], [7.568, 1.764, 22.263], [5.825, 9.597, 23.365], [7.628, 6.866, 20.182], [3.966, 6.545, 20.066], [5.82, 0.355, 21.782], [7.563, 5.64, 23.742], [7.572, 7.014, 22.269], [4.069, 0.388, 23.738], [2.313, 2.876, 21.984], [9.321, 0.354, 21.778], [2.309, 5.603, 21.786], [0.598, 1.13, 20.145], [3.433, 3.192, 16.187], [2.288, 1.357, 18.107], [7.126, 9.291, 16.453], [0.566, 5.636, 23.746], [2.324, 9.597, 23.37], [7.599, 4.453, 19.287], [9.314, 2.882, 21.976], [5.759, 7.178, 14.722], [7.549, 3.151, 16.93], [5.524, 10.34, 16.231], [8.886, 9.554, 14.531], [0.954, 2.246, 14.664], [0.731, 2.61, 18.715], [0.614, 4.814, 15.794], [7.328, 9.641, 19.173], [2.34, 6.541, 17.885], [4.725, 3.421, 13.929], [2.478, 8.294, 14.24], [4.052, 1.604, 20.099], [7.83, 4.403, 11.832]]}, "structure_after_r2SCAN": {"cell_angstrom": [10.5, 10.5, 29.0], "elements": "Si O Si O O O O O O Si O O Si O O O Si O O O Si O O O Si O O O O O Si O Si Si Si Si Si Si O O O O O Si Si O O O Si O O Si O Si Si O O Si O Si O O O O Si O O O O O Si O O O O Hf O O O O Hf O O Hf O Hf Hf O O O O O Hf O Hf O Hf O Hf Hf Hf O Hf O Hf O Hf O Hf O O Hf O O Hf O Hf O O O O O O Hf Hf Hf Hf O O O O Hf O O O O O O O O O Hf O O Rb Rb Mg Rb Rb Mg O O O Rb Rb O O", "tags": "1101011001111011100000001111101011110001110010010010100110011011100100011222211212221212111121121112121222112221121122111211122112222222111122121111111111111", "positions_angstrom": [[8.894, 3.569, 12.758], [8.698, 4.056, 14.265], [9.562, 9.841, 6.486], [0.404, 8.173, 11.775], [8.583, 8.67, 5.878], [9.46, 6.475, 12.99], [10.412, 3.599, 12.238], [3.155, 3.699, 8.041], [9.185, 4.072, 5.781], [3.761, 5.566, 11.429], [2.906, 0.849, 9.78], [5.023, 9.204, 12.496], [7.39, 7.314, 9.648], [2.905, 9.26, 7.773], [3.748, 8.958, 10.13], [6.099, 3.247, 10.057], [2.664, 9.803, 9.279], [1.441, 1.63, 7.476], [7.373, 2.01, 5.96], [2.531, 6.176, 7.491], [7.741, 3.559, 6.412], [5.068, 5.57, 7.77], [2.299, 7.861, 5.55], [6.284, 1.317, 8.232], [2.764, 1.191, 11.395], [1.231, 3.348, 9.754], [9.599, -0.078, 11.378], [5.246, 4.933, 11.73], [2.093, 2.541, 11.853], [8.574, 0.166, 7.502], [5.525, 0.246, 12.641], [7.752, 3.458, 8.067], [4.769, 8.319, 11.17], [7.097, 2.416, 9.111], [6.555, 4.61, 10.808], [8.33, 0.955, 11.429], [7.122, 0.737, 6.975], [2.515, 6.272, 5.873], [0.587, 4.054, 7.496], [1.743, -0.033, 11.991], [8.257, 1.739, 10.016], [3.577, 5.64, 9.844], [2.121, 0.061, 5.572], [1.067, 1.28, 5.907], [10.001, 6.782, 11.493], [4.037, 5.784, 5.396], [10.129, 0.573, 5.573], [1.099, 9.532, 9.665], [3.575, 5.255, 8.325], [0.416, 9.106, 6.997], [6.941, 5.747, 9.734], [7.108, 8.424, 6.576], [0.364, 5.585, 10.839], [5.492, 5.781, 6.21], [1.964, 9.177, 6.447], [6.885, 0.27, 11.703], [6.202, 8.043, 10.5], [1.657, 3.068, 8.213], [7.347, 8.009, 8.136], [1.178, 4.04, 11.271], [8.816, 7.366, 10.435], [6.373, 9.893, 6.417], [3.996, 7.091, 11.886], [2.457, 4.885, 12.007], [0.542, 9.662, 11.18], [0.985, 2.749, 5.198], [1.237, 5.369, 5.325], [8.542, 1.951, 12.693], [6.233, 7.219, 5.944], [6.572, 4.59, 5.884], [0.334, 4.105, 5.895], [4.274, 1.105, 12.016], [4.157, 8.678, 16.099], [2.331, 7.742, 21.401], [0.568, 2.809, 23.216], [4.08, 6.629, 21.687], [5.825, 5.222, 21.202], [9.62, 1.209, 17.487], [0.36, 7.46, 15.514], [7.584, 0.002, 23.153], [5.871, 0.129, 19.088], [4.076, 2.813, 23.214], [0.574, 0.0, 23.158], [4.073, 1.378, 21.689], [4.979, 3.882, 18.032], [0.58, 6.626, 21.694], [2.63, 4.695, 15.848], [7.571, 2.812, 23.212], [4.329, 9.224, 18.992], [0.617, 6.458, 19.499], [1.982, 8.647, 18.177], [9.885, 5.692, 17.323], [9.322, 3.962, 22.789], [7.568, 1.209, 19.565], [5.972, 5.258, 19.035], [2.318, -0.034, 21.204], [9.155, 0.02, 18.926], [5.799, 0.598, 14.149], [9.264, 4.996, 19.118], [2.321, 3.961, 22.789], [2.469, -0.156, 19.098], [5.823, 2.493, 21.394], [0.517, 7.422, 17.477], [4.072, 5.253, 23.155], [0.569, 1.375, 21.687], [4.086, 8.061, 23.216], [7.6, 7.812, 17.384], [3.803, 5.646, 14.753], [5.824, 3.963, 22.783], [7.579, 8.062, 23.214], [5.83, 7.746, 21.392], [3.916, 7.716, 17.725], [8.112, 6.627, 15.766], [9.322, 5.222, 21.208], [2.094, 5.083, 19.146], [0.375, 3.816, 19.343], [9.332, 9.214, 22.785], [9.333, 7.743, 21.4], [2.31, 3.617, 17.804], [5.439, 0.92, 17.25], [9.549, 8.695, 17.885], [0.584, 8.058, 23.221], [5.792, 6.789, 17.664], [3.908, 2.285, 17.462], [9.725, 5.81, 14.964], [7.575, 1.378, 21.683], [5.832, 9.211, 22.784], [7.717, 6.494, 19.506], [3.968, 6.17, 19.528], [5.827, -0.031, 21.202], [7.57, 5.254, 23.161], [7.579, 6.629, 21.688], [4.076, 0.002, 23.157], [2.321, 2.49, 21.404], [9.328, -0.032, 21.197], [2.316, 5.217, 21.206], [0.603, 0.749, 19.587], [3.486, 2.85, 15.617], [2.284, 0.998, 17.521], [7.054, 9.093, 16.107], [0.574, 5.25, 23.166], [2.331, 9.211, 22.789], [7.608, 4.071, 18.72], [9.322, 2.496, 21.396], [5.999, 7.012, 14.212], [7.594, 2.604, 16.488], [5.464, 10.087, 15.788], [9.05, 9.337, 14.371], [0.993, 1.857, 14.482], [0.718, 2.213, 18.175], [0.855, 4.594, 15.067], [7.305, 9.316, 18.807], [2.391, 6.214, 17.355], [5.427, 3.41, 13.951], [2.496, 8.069, 13.981], [4.036, 1.282, 19.536], [7.798, 4.313, 11.787]]}, "run_times": ["melt and quench of 2 cells with the learned potential PET-MAD, 64 runs (157 atoms): 2,213 to 6,063 s each on 4 vCPUs (AMD EPYC, Intel Xeon).", "r²SCAN relaxation, 122 runs (157 atoms): 121 to 1,077 s each on 16 vCPUs (AMD EPYC, Intel Xeon).", "HSE06 single point, 4 runs (157 atoms): 434 to 821 s each on 16 vCPUs (AMD EPYC, Intel Xeon)."]}